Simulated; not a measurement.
{"formula": "La5Ge2Bi2", "space_group": "Cmce", "property": "magnetic ground state among collinear orders", "method": {"name": "r²SCAN+rVV10", "program": "dft", "known_error": "On metals with no moment on V to Ni or in an f shell in our tests, it told rightly whether a magnet has a net moment or is an antiferromagnet in 4 of 7, gave moments to 7 of 18 that have no magnetic order, and made weak magnets' moments several times too large. Its competing phases and elements may have used any of our builds. Put on one zero, their energies agreed within 0.13 meV per atom in nine of ten, but about one magnetic run in fifty ended in another state."}, "notes": ["The moments are spins alone, and a site's is that within a sphere whose radius is about 0.4 of its atom's shortest bond.", "A label such as La1 counts that element's sites, in the structure's order.", "The values with spin–orbit coupling rest on a further run, with no atom moved and the spins started along c. All the others leave it out.", "The polarisation is averaged over about 0.1 eV."], "caution": "Some of these results are doubtful; see the notes after them.", "structure": {"cell": {"a": 16.165, "b": 8.437, "c": 8.467}, "sites": [["La", "4a", 0, 0, 0], ["La", "16g", 0.1267, 0.1644, 0.3376], ["Ge", "8f", 0, 0.1422, 0.6417], ["Bi", "8d", 0.2049, 0, 0]], "relaxed_in": "r²SCAN+rVV10", "starting_structure": "a calculated one from the Alexandria database"}, "values": {"magnetic_order": "ferromagnetic", "kind_of_order_is_decided_in_this_method": false, "net_moment_μB_per_formula_unit": 0.72, "magnetisation_T": 0.029, "site_moments_μB": {"La1": 0.1, "La2": 0.06, "Ge": -0.03}, "spin_polarisation_at_fermi_level_percent": 34, "with_spin_orbit": {"net_spin_moment_μB_per_formula_unit": 0.78}, "without_it_on_the_same_k_points": {"net_spin_moment_μB_per_formula_unit": 0.76}, "list_of_orders": [{"order": "parallel spins", "energy_meV_per_magnetic_atom": 0}, {"order": "no moments", "energy_meV_per_magnetic_atom": 1.3}]}, "ground_state": {"method": "r²SCAN+rVV10", "program": "dft", "energy_above_hull_meV_per_atom": 31}, "notes_on_the_results": {"notes": ["By their coarse meshes of k-points, the list's energies can be several meV off.", "The magnetic order is undecided, since the lowest states are too close to rank with confidence. One of them has no moments, and the values are for another. DFT often gives a metal weak moments that the real one lacks, so this one's may not be real.", "This is the lowest state found from five collinear starts. The list's distances and energies, per La, are from rougher runs with fewer k-points, on the structure relaxed from parallel spins. With the full k-points, and relaxed only where that promised a gain, the best other state lies 1.3 meV per La higher."]}}